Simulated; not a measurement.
{"series": "CH2C(O)CHCO*, on the clean faces of conductors", "what_changes": "the face", "about": "These values are gathered from the members' own records, and the series may have further members that aren't given here. A pair of members is compared in the methods that have both. The methods disagree on it if two put it in opposite orders, each by more than any stated margin, and it's otherwise too close to tell if one is within that margin. Signs are counted likewise. A percentage is null where the mean size is within the margin. Agreement between methods doesn't show that they're right.", "quantities": [{"quantity": "the energy of 4 CH4(g) + 2 H2O(g) → CH2C(O)CHCO* + 8.5 H2(g), in eV", "methods_and_checks": ["Plane-wave PAW DFT. rev-vdW-DF2 made the structures and vibrations, from starts that learned potentials proposed, and r²SCAN+rVV10, optB88-vdW and RPBE are single points on those structures. optB88-vdW is close kin to rev-vdW-DF2, so their agreement shows little, and RPBE has no dispersion, so it binds large fragments too weakly. A star marks what is adsorbed. Each fragment is alone in its cell on a clean face, where a film that grows is crowded and rough. Energies are electronic, with no zero-point energy unless they say so. Against 9 binding energies of H, O and small molecules on Ru, Rh and Ir, derived from measurements, the mean absolute error was 0.33 eV (29% of the mean size) in rev-vdW-DF2, 0.49 (43%) in r²SCAN+rVV10, 0.33 (29%) in optB88-vdW and 0.29 (25%) in RPBE. In rev-vdW-DF2, all of them were too strong. RPBE's error is mostly that of NH₃ and two alkanes, which it binds too weakly or not at all. In rev-vdW-DF2, 7 differences between them of over 0.2 eV (0.61 on average) were 25% off, and 100% had the right sign. So rev-vdW-DF2 missed our pass mark (0.2 eV and 25%, with differences under 50% off and 85% right in sign). Trends between faces are barely tested. No measured case had a halogen, a precursor or a large ligand, or was on Mo or a compound."], "members": [{"member": "Co(0001)", "rev-vdW-DF2": 4.66, "r²SCAN+rVV10": 5.27, "optB88-vdW": 4.66, "RPBE": 7.01}, {"member": "Cu(111)", "rev-vdW-DF2": 6.36, "r²SCAN+rVV10": 6.77, "optB88-vdW": 6.16, "RPBE": 7.99}, {"member": "Ni(111)", "rev-vdW-DF2": 4.78, "r²SCAN+rVV10": 5.01, "optB88-vdW": 4.75, "RPBE": 7.02}, {"member": "Pt(111)", "rev-vdW-DF2": 4.74, "r²SCAN+rVV10": 5.07, "optB88-vdW": 4.66, "RPBE": 6.69}, {"member": "Rh(100)", "rev-vdW-DF2": 3.48, "r²SCAN+rVV10": 3.68, "optB88-vdW": 3.44, "RPBE": 5.76}, {"member": "Rh(111)", "rev-vdW-DF2": 4.26, "r²SCAN+rVV10": 4.57, "optB88-vdW": 4.22, "RPBE": 6.41}, {"member": "Ru(0001)", "rev-vdW-DF2": 3.56, "r²SCAN+rVV10": 3.94, "optB88-vdW": 3.55, "RPBE": 5.71}, {"member": "Ru(10-11)", "rev-vdW-DF2": 2.88, "r²SCAN+rVV10": 3.18, "optB88-vdW": 2.91, "RPBE": 5.26}], "agreement": {"margin": 0.05, "all methods but RPBE": {"on_each_member's_sign": {"agree": 8, "disagree": 0}, "on_each_pair's_order": {"agree": 25, "disagree": 3}}, "all methods": {"on_each_member's_sign": {"agree": 8, "disagree": 0}, "on_each_pair's_order": {"agree": 24, "disagree": 3, "too_close_to_tell": 1}}, "r²SCAN+rVV10 against rev-vdW-DF2": {"on_each_member's_sign": {"agree": 8, "disagree": 0}, "on_each_pair's_order": {"agree": 25, "disagree": 2, "too_close_to_tell": 1}, "mean_difference": 0.346, "mean_absolute_difference_as_percent_of_the_mean_size": 8.0, "mean_absolute_difference_in_changes_between_members_as_percent_of_their_mean_size": 11.6}, "optB88-vdW against rev-vdW-DF2": {"on_each_member's_sign": {"agree": 8, "disagree": 0}, "on_each_pair's_order": {"agree": 26, "disagree": 0, "too_close_to_tell": 2}, "mean_difference": -0.0463, "mean_absolute_difference_as_percent_of_the_mean_size": 1.2, "mean_absolute_difference_in_changes_between_members_as_percent_of_their_mean_size": 6.1}, "RPBE against rev-vdW-DF2": {"on_each_member's_sign": {"agree": 8, "disagree": 0}, "on_each_pair's_order": {"agree": 24, "disagree": 1, "too_close_to_tell": 3}, "mean_difference": 2.14, "mean_absolute_difference_as_percent_of_the_mean_size": 49.3, "mean_absolute_difference_in_changes_between_members_as_percent_of_their_mean_size": 22.2}}}]}